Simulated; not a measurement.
{"formula": "InAl2As3", "space_group": "Cc", "property": "Seebeck coefficient against doping and temperature", "of": {"carriers": "electrons"}, "method": {"name": "Boltzmann equation at a constant relaxation time, on HSE06's bands with spin–orbit coupling, as our own script fitted them to its levels and r²SCAN's", "program": "The DFT code and BoltzTraP2 26.3.1"}, "notes": ["BoltzTraP2 interpolated the bands from 551 k-points that symmetry leaves distinct, and misses further points near the edges by about 1 meV.", "Each mass is that of one parabolic band with as many electrons and the same conductivity or Seebeck coefficient.", "The values without an axis are for grains of all orientations side by side. In so low a symmetry the axes are the conductivity's principal ones, which are found anew at each doping and temperature.", "While one sign of carrier conducts, the coefficient depends on how the relaxation time changes with energy, and not on its length. The second set of values has scattering in proportion to the density of states, which in doped crystals missed measurements by more, nearly always falling short, and sometimes had the wrong sign.", "Doping only moves the Fermi level in the static crystal's bands, which is crude at 10²¹ per cm³. Phonon drag and polarons are left out, and whether the crystal can be so doped or so heated isn't calculated.", "The remaining notes are on the crystal's structure and ground state.", "The gap in r²SCAN+rVV10 is typically 20 to 30% too narrow, by our tests."], "caution": "Some of these results are doubtful; see the notes after them.", "values": {"net_doping_per_cm3": [1e+18, 1e+19, 1e+20, 1e+21], "seebeck_coefficient_microvolt_per_K": {"300 K": [-374, -220, -102, -43], "600 K": [-536, -344, -176, -78], "900 K": [-616, -420, -237, -109]}, "seebeck_coefficient_with_scattering_by_density_of_states_microvolt_per_K": {"300 K": [-198, -54, -49, -5], "600 K": [-365, -183, -83, -21], "900 K": [-465, -274, -124, -39]}, "seebeck_coefficient_by_axis_microvolt_per_K": {"best conducting": {"300 K": [-377, -218, -99, -46], "600 K": [-532, -340, -173, -84], "900 K": [-611, -415, -232, -117]}, "second": {"300 K": [-373, -216, -101, -37], "600 K": [-533, -341, -178, -71], "900 K": [-620, -424, -243, -101]}, "third": {"300 K": [-371, -228, -108, -46], "600 K": [-543, -351, -177, -80], "900 K": [-618, -421, -237, -109]}}, "conductivity_over_relaxation_time_1e18_per_ohm_m_s": {"300 K": [0.14, 1.2, 9.4, 71], "600 K": [0.1, 0.98, 8.9, 70], "900 K": [0.088, 0.87, 8.3, 69]}, "conductivity_over_relaxation_time_by_axis_1e18_per_ohm_m_s": {"best conducting": {"300 K": [0.15, 1.3, 10, 77], "600 K": [0.11, 1.1, 9.6, 78], "900 K": [0.095, 0.94, 8.9, 77]}, "second": {"300 K": [0.15, 1.3, 9.8, 75], "600 K": [0.1, 1.0, 9.2, 73], "900 K": [0.092, 0.91, 8.7, 70]}, "third": {"300 K": [0.11, 0.91, 8.2, 60], "600 K": [0.085, 0.83, 7.7, 61], "900 K": [0.076, 0.75, 7.2, 60]}}, "fermi_level_above_the_conduction_band_bottom_eV": {"300 K": [-0.02, 0.05, 0.15, 0.41], "600 K": [-0.15, -0.03, 0.12, 0.4], "900 K": [-0.31, -0.12, 0.07, 0.38]}, "conductivity_mass_in_electron_masses": {"300 K": [0.21, 0.24, 0.3, 0.4], "600 K": [0.28, 0.29, 0.32, 0.4], "900 K": [0.32, 0.32, 0.34, 0.41]}, "seebeck_mass_in_electron_masses": {"300 K": [0.39, 0.53, 0.79, 1.4], "600 K": [0.69, 0.72, 0.84, 1.4], "900 K": [0.86, 0.87, 0.95, 1.3]}, "highest_power_factor_over_relaxation_time_1e10_W_per_m_K2_s": {"300 K": 13, "600 K": 43, "900 K": 82}, "doping_at_that_power_factor_per_cm3": {"300 K": 1e+21, "600 K": 1e+21, "900 K": 1e+21}, "seebeck_coefficient_at_that_power_factor_microvolt_per_K": {"300 K": -43, "600 K": -78, "900 K": -109}, "with_a_coefficient_of_at_least_100_microvolt_per_K": {"highest_power_factor_over_relaxation_time_1e10_W_per_m_K2_s": {"300 K": 9.8, "600 K": 33}, "doping_at_that_power_factor_per_cm3": {"300 K": 9e+19, "600 K": 4e+20}, "seebeck_coefficient_at_that_power_factor_microvolt_per_K": {"300 K": -108, "600 K": -100}}, "gap_of_these_bands_eV": 1.95}, "structure": {"cell": {"a": 7.094, "b": 12.304, "c": 7.09, "beta": 109.35}, "sites": [["In", "4a", 0, 0.0862, 0], ["Al", "4a", 0.0007, 0.2534, 0.5007], ["Al", "4a", 0.0006, 0.4172, 1], ["As", "4a", 0.1075, 0.4178, 0.3675], ["As", "4a", 0.1329, 0.2605, 0.8693], ["As", "4a", 0.1367, 0.0926, 0.3901]], "relaxed_in": "r²SCAN+rVV10", "starting_structure": "a calculated one from the Alexandria database"}, "ground_state": {"method": "r²SCAN+rVV10", "program": "dft", "energy_above_hull_meV_per_atom": 3, "magnetic_order": "none"}, "notes_on_the_results": {"notes": ["The bands are r²SCAN's, corrected by a fit to HSE06's own levels at 38 k-points. Near the edges the fit misses a point that is left out of it by about 7 meV, on average.", "The bands have a gap of 1.95 eV, against a gap of 1.67 eV in r²SCAN with spin–orbit coupling.", "Within 0.3 eV of their bottom, the conduction bands have minima at Γ (one valley), at the zone-boundary point k = (0, 1, 0) (one valley, 0.04 eV higher) and at the zone-boundary point k = (0.5, 0.5, −0.5) (2 valleys, 0.09 eV higher). Here k is in the reciprocal axes of the conventional cell. Valleys with a barrier of under 15 meV between them count as one.", "The highest power factor is sought among the dopings of 10¹⁷ to 10²¹ per cm³ that give the coefficient the carriers' own sign, and leave the Fermi level within 0.5 eV of the gap. At 300, 600 and 900 K it is still rising at one of those limits. At 300 and 600 K its coefficient is under 100 μV/K in size, so the carriers' own conduction of heat would leave a poor thermoelectric."], "on_the_method": {"known_error": "In our only tests with gaps over 1 eV in r²SCAN, on three oxides and TiCoSb, whose gaps reach 2.2 eV, it fell short of all 14 measured coefficients, typically by a third."}}, "run_times": {"this_property": ["r²SCAN single point, 2 runs (12 atoms): 22 s (36 k-points) and 24 s (135 k-points) on 4 vCPUs.", "r²SCAN single point with band energies, 2 runs (12 atoms, 36 k-points): 27 s (bands at 21 k-points) and 30 s (bands at 64 k-points) on 4 vCPUs (Intel Xeon).", "r²SCAN+SOC single point with band energies, 10 runs (12 atoms, 36 k-points): from 20 s (bands at 8 k-points) to 74 s (bands at 107 k-points) on 16 vCPUs (AMD EPYC), summing to 8.2 min.", "Gaussian-process model of a hybrid's correction to the bands, 3 runs: 4 to 6 s each on 4 vCPUs (Intel Xeon), summing to 14 s.", "HSE06+SOC single point with band energies, 2 runs (12 atoms, 18 k-points, light settings): 5.0 min (bands at 12 k-points) and 7.5 min (bands at 18 k-points) on 16 vCPUs (AMD EPYC).", "BoltzTraP2, band interpolation and Boltzmann transport (12 atoms, 20 bands, 551 irreducible k-points): 26 s on 4 vCPUs (Intel Xeon).", "BoltzTraP2, band interpolation and search for valleys (12 atoms, 20 bands, 551 irreducible k-points): 20 s on 4 vCPUs (Intel Xeon).", "Together these used 5.7 vCPU-hours."]}}